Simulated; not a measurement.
{"formula": "Ba3InRuIrO9", "space_group": "P6_3mc", "property": "altermagnetism and spin splitting", "method": {"name": "r²SCAN", "program": "dft", "known_error": "Its classing of a given order agreed with a second analysis for all 137 antiferromagnets in our tests, so it is as sure as the calculated order and structure."}, "notes": ["The values leave out spin–orbit coupling.", "The remaining notes are on the crystal's structure and ground state.", "The magnetic orders were compared without spin–orbit coupling, which is strong on Ru, and can change which is lowest.", "r²SCAN can choose the wrong magnetic order, or give one to a crystal that really has none."], "caution": "The crystal's structure or ground state is in some doubt; see the notes after the results.", "structure": {"cell": {"a": 5.83, "c": 14.35}, "sites": [["Ba", "2a", 0, 0, 0], ["Ba", "2b", "1/3", "2/3", 0.1581], ["Ba", "2b", "1/3", "2/3", 0.8347], ["In", "2a", 0, 0, 0.2486], ["Ru", "2b", "1/3", "2/3", 0.4106], ["Ir", "2b", "1/3", "2/3", 0.5851], ["O", "6c", 0.1737, 0.8263, 0.3353], ["O", "6c", 0.1735, 0.8265, 0.6658], ["O", "6c", 0.4892, 0.5108, 0.4965]], "relaxed_in": "r²SCAN", "starting_structure": "a calculated one from the Materials Project"}, "values": {"is_altermagnet": false, "largest_spin_moment_within_a_sphere_μB": 1.14, "best_other_order_less_best_altermagnet_meV_per_magnetic_atom": -18}, "ground_state": {"method": "r²SCAN", "program": "dft", "energy_above_hull_meV_per_atom": 10, "magnetic_order": "antiferromagnetic"}, "notes_on_the_results": {"notes": ["In the calculated order, spins are opposed in 2/3 of the Ru–Ru pairs at 5.83 Å and in 1/3 at 7.93 Å. The real crystal's pattern can be another.", "It isn't an altermagnet, since a translation takes one spin's atoms to the other's, which makes the two spins' bands the same at every k-point. Of the orders that were searched, the best altermagnet lies 18 meV per Ru higher. That compares the best order of each sort on the structure and k-points of the search's rougher runs, and so leaves out what each gains by relaxing.", "The remaining notes are on the crystal's structure and ground state.", "The ground state's band edges weren't searched for again with spin–orbit coupling, so its gap with that may be too wide.", "Without a U, the gap in r²SCAN of a compound with moments on an open d shell can be several times too narrow."]}}